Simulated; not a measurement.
{"formula": "C15H13ClN2O3", "space_group": "P-1", "property": "relaxed structure and formation energy", "method": {"name": "r²SCAN+rVV10", "program": "dft", "known_error": "On molecular and organic crystals with hydrogen in our tests, none with a Hubbard U, it put 14 formation energies 0.1 eV per atom below their measured enthalpies, and made volumes 5% too small, on average. Its competing phases and elements may have used any of our builds. Put on one zero, their energies agreed within 0.13 meV per atom in nine of ten, but about one magnetic run in fifty ended in another state."}, "notes": ["The hull is built from a list of measured and predicted phases of these elements, in the same method. Most of those were relaxed by a learned potential and then loosely by DFT, which in a few left the potential's cell as it was.", "The formation energy leaves out zero-point energy, which matters with so much hydrogen, and in our tests those of compounds rich in N–H bonds lay 0.06 to 0.19 eV per atom below their measured enthalpies.", "The cohesive energy is relative to free atoms, and not to free molecules.", "An organic compound can lie far above the hull and still keep, since its bonds change only over high barriers.", "The groups are judged by their atoms' distances, and leave out bonds to metals.", "A label such as C1 counts that element's sites, in the structure's order.", "The formation energy is relative to graphite, H₂ molecules, O₂ molecules, N₂ molecules and Cl₂ molecules.", "Our list of phases has no other structure of this formula, so none was compared.", "In a crystal of molecules, the gap in r²SCAN+rVV10 was typically 35 to 45% narrower than by G₀W₀ in our tests."], "structure": {"cell": {"a": 8.155, "b": 8.856, "c": 9.172, "alpha": 92.45, "beta": 96.4, "gamma": 94.26}, "sites": [["C", "2i", 0.0065, 0.2553, 0.4853], ["C", "2i", 0.0614, 0.806, 0.1433], ["C", "2i", 0.0785, 0.8246, 0.2982], ["C", "2i", 0.1072, 0.8506, 0.5986], ["C", "2i", 0.1181, 0.3601, 0.4153], ["C", "2i", 0.1269, 0.3657, 0.2653], ["C", "2i", 0.163, 0.8917, 0.0643], ["C", "2i", 0.2002, 0.9356, 0.3731], ["C", "2i", 0.209, 0.9478, 0.5293], ["C", "2i", 0.2381, 0.4709, 0.2135], ["C", "2i", 0.2834, -0.0001, 0.1368], ["C", "2i", 0.3016, 0.0222, 0.2871], ["C", "2i", 0.3164, 0.0686, 0.6218], ["C", "2i", 0.3259, 0.5631, 0.4596], ["C", "2i", 0.3392, 0.571, 0.3115], ["H", "2i", 0.0322, 0.2794, 0.9076], ["H", "2i", 0.0459, 0.2894, 0.1898], ["H", "2i", 0.1148, 0.8579, 0.7167], ["H", "2i", 0.1545, 0.8764, 0.9461], ["H", "2i", 0.2121, 0.457, 0.6182], ["H", "2i", 0.2449, 0.4771, 0.0964], ["H", "2i", 0.3625, 0.0674, 0.0731], ["H", "2i", 0.3697, 0.1445, 0.823], ["H", "2i", 0.394, 0.106, 0.3409], ["H", "2i", 0.3966, 0.6373, 0.5446], ["H", "2i", 0.378, 0.3827, 0.8951], ["H", "2i", 0.4262, 0.6554, 0.2753], ["H", "2i", 0.4876, 0.6861, -0.0033], ["O", "2i", 0.3143, 0.0514, 0.7638], ["O", "2i", 0.3929, 0.1739, 0.5713], ["O", "2i", 0.4171, 0.2865, 0.9295], ["N", "2i", 0.0218, 0.2668, 0.6301], ["N", "2i", 0.2186, 0.4595, 0.5062], ["Cl", "2i", 0.2958, 0.5916, 0.8308]], "relaxed_in": "r²SCAN+rVV10", "before_relaxation": {"source": "a measured one from the Crystallography Open Database", "space_group": "P-1", "cell": {"a": 8.449, "b": 8.965, "c": 9.231, "alpha": 91.9, "beta": 97.3, "gamma": 95.6}, "sites": [["C", "2i", 0.0019, 0.254, 0.4839], ["C", "2i", 0.0671, 0.8061, 0.1473], ["C", "2i", 0.0829, 0.8262, 0.3021], ["C", "2i", 0.1079, 0.8524, 0.6008], ["C", "2i", 0.1137, 0.3603, 0.416], ["C", "2i", 0.1227, 0.3672, 0.2674], ["C", "2i", 0.1664, 0.8923, 0.0703], ["C", "2i", 0.1996, 0.9375, 0.3768], ["C", "2i", 0.2081, 0.9503, 0.5324], ["C", "2i", 0.2345, 0.4713, 0.2188], ["C", "2i", 0.2825, 0.0023, 0.1425], ["C", "2i", 0.2996, 0.0255, 0.292], ["C", "2i", 0.3141, 0.0714, 0.6252], ["C", "2i", 0.3208, 0.5603, 0.4641], ["C", "2i", 0.3351, 0.5683, 0.3178], ["H", "2i", 0.0105, 0.2653, 0.9013], ["H", "2i", 0.0545, 0.3027, 0.2009], ["H", "2i", 0.1131, 0.857, 0.7021], ["H", "2i", 0.1572, 0.8781, 0.9692], ["H", "2i", 0.205, 0.453, 0.599], ["H", "2i", 0.2418, 0.476, 0.1193], ["H", "2i", 0.3487, 0.0603, 0.0883], ["H", "2i", 0.3666, 0.1245, 0.8129], ["H", "2i", 0.3767, 0.0989, 0.3379], ["H", "2i", 0.3859, 0.6257, 0.5322], ["H", "2i", 0.3877, 0.3657, 0.9021], ["H", "2i", 0.4109, 0.6376, 0.2859], ["H", "2i", 0.4892, 0.6886, 0.0068], ["O", "2i", 0.3153, 0.0521, 0.7664], ["O", "2i", 0.3865, 0.1773, 0.5752], ["O", "2i", 0.4294, 0.2871, 0.9297], ["N", "2i", 0.0166, 0.2668, 0.628], ["N", "2i", 0.2126, 0.4577, 0.5085], ["Cl", "2i", 0.2877, 0.5812, 0.8318]]}}, "values": {"formation_energy_eV_per_atom": -0.256, "energy_above_hull_meV_per_atom": 195, "cohesive_energy_eV_per_atom": 5.12, "band_gap_eV": 2.15, "gap_is_direct": false, "least_direct_gap_eV": 2.29, "density_g_per_cm3": 1.54, "volume_Å3_per_atom": 9.64, "magnetic_order": "none", "covalent_groups_of_non_metals_per_formula_unit": {"C15H11N2O2": 1, "H2O": 1}, "dimensions_of_bonding": 0, "is_polar": false, "nearest_neighbours_Å": {"H–O": 0.98, "H–N": 1.04, "C–H": 1.08, "C–O": 1.22, "C–N": 1.32, "C–C": 1.37, "H–Cl": 2.1}, "neighbours": {"C1, C3 and C5": "1 N at 1.32 to 1.35 Å and 2 C at 1.39 to 1.47 Å", "C2, C4, C6, C7, C10, C11, C12 and C15": "1 H at 1.08 to 1.09 Å and 2 C at 1.37 to 1.41 Å (C–C–C 119 to 121°)", "C8 and C9": "3 C at 1.38 to 1.50 Å", "C13": "2 O at 1.22 and 1.32 Å (124° apart) and 1 C at 1.50 Å", "C14": "1 H at 1.08 Å, 1 N at 1.34 Å and 1 C at 1.38 Å (N–C–C 120°)", "H1, H2, H3, H4, H6, H7, H9, H10 and H12": "1 C at 1.08 to 1.09 Å", "H5": "1 N at 1.04 Å, facing 1 Cl at 2.25 Å (N–H···Cl 142°)", "H8": "1 O at 1.02 Å, facing 1 O at 1.56 Å (O–H···O 167°)", "H11 and H13": "1 O at 0.98 Å, facing 1 Cl at 2.10 to 2.15 Å (O–H···Cl 171 to 178°)", "O1": "1 H at 1.02 Å and 1 C at 1.32 Å", "O2": "1 C at 1.22 Å", "O3": "2 H at 0.98 Å (106° apart)", "N1": "2 C at 1.32 and 1.35 Å (119° apart)", "N2": "1 H at 1.04 Å and 2 C at 1.34 and 1.35 Å (C–N–C 124°)", "Cl": "2 H at 2.10 and 2.15 Å (84° apart)"}, "lowest_mixture_of_other_formulas": [{"formula": "C", "share_of_atoms": 0.441}, {"formula": "NH3·H2O", "space_group": "Pbca", "share_of_atoms": 0.206, "formation_energy_eV_per_atom": -0.675}, {"formula": "H2O", "space_group": "R-3", "share_of_atoms": 0.176, "formation_energy_eV_per_atom": -1.067, "structure_is_from": "the Materials Project"}, {"formula": "NH4Cl", "space_group": "P-43m", "share_of_atoms": 0.176, "formation_energy_eV_per_atom": -0.706, "structure_is_from": "the Materials Project"}], "energy_above_that_mixture_meV_per_atom": 195}, "measured": ["Measured at 100 K: a = 8.449 Å, b = 8.965 Å, c = 9.231 Å, α = 91.90°, β = 97.30° and γ = 95.60° (Zhang et al., Dalton transactions, 2015; COD 7035464). The relaxed volume is 4.9% smaller. In the measured cell, the relaxed fractional coordinates put every atom but H within 0.12 Å of its measured place, and every H within 0.23 Å. A measured place of H is often rough, above all where it was found with X-rays, which hardly see H and put it too near the atom that it is bonded to."], "notes_on_the_results": {"notes": ["DFT reaches this structure both by itself and after a learned potential has taken the relaxation's first steps. No distortion of lower symmetry was looked for, except any that an order of spins or orbitals brings, so the crystal may be unstable against one.", "The strongest bonds, judged by their lengths, form separate C₁₅H₁₁O₂N₂ and H₂O groups and single Cl atoms, and the shortest contact between those is H–O at 1.56 Å. Between atoms other than H it is O–O at 2.56 Å.", "No moments survive from a start with parallel spins.", "The band gap is indirect, from the zone-boundary point k = (0.5, 0, 0) to the zone-boundary point k = (−0.5, 0.5, 0.5). The least direct gap lies at the zone-boundary point k = (−0.5, 0.5, 0.5). Here k is in the reciprocal axes of the conventional cell."]}, "run_times": {"relaxation_and_ground_state": ["The learned potential PET-MAD, first guess at the structure, which DFT may not use (68 atoms): 51 s on 4 vCPUs (AMD EPYC).", "r²SCAN+rVV10 single point, 2 runs (68 atoms, 16 k-points, spin-polarised): 16 to 19 s each on 16 vCPUs (AMD EPYC).", "r²SCAN+rVV10 relaxation, 5 runs (68 atoms): from 19 s (16 k-points, 2 steps) to 42 s (16 k-points, 15 steps) on 16 vCPUs, summing to 2.1 min.", "r²SCAN+rVV10 single point with band energies, 3 runs (68 atoms, 16 k-points): from 16 s (bands at 15 k-points) to 32 s (bands at 96 k-points) on 16 vCPUs, summing to 70 s.", "Together these used 65 vCPU-minutes."]}}